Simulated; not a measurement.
{"formula": "BaLu2O4", "space_group": "Pnma", "property": "vacancy", "of": {"defect": "O vacancy", "site": ["O", "4c", 0.2908, 0.25, 0.8461], "charge": 0}, "method": {"name": "r²SCAN supercell, relaxed in a fixed cell", "program": "dft", "known_error": "In 25 pure metals the vacancy's energy was 0.3 eV from the measured one on average and up to 1.1 eV off, and O's in twelve oxides 0.8 eV and up to 1.9; no alloy or metallic compound was checked, and of magnetic compounds only two oxides, whose O vacancies were 0.3 and 0.9 eV too high."}, "notes": ["It is in a supercell of 84 atoms that repeats every 10.1 Å.", "In the compound the chemical potential of O is at most its element's, and wherever it is lower, the vacancy costs less by as much.", "Only the neutral defect was calculated, though in a crystal with a gap a charged one may cost less.", "An element's sites are numbered in the order in which the structure lists them.", "The remaining notes are on the crystal's structure and ground state.", "The gap in r²SCAN is typically 20 to 30% too narrow, by our tests."], "caution": "The crystal's structure or ground state is in some doubt; see the notes after the results.", "structure": {"cell": {"a": 10.299, "b": 3.379, "c": 11.93}, "sites": [["Ba", "4c", 0.2463, 0.25, 0.1499], ["Lu", "4c", 0.0724, 0.25, 0.3897], ["Lu", "4c", 0.0782, 0.25, 0.8921], ["O", "4c", 0.07, 0.25, 0.5738], ["O", "4c", 0.2908, 0.25, 0.8461], ["O", "4c", 0.3866, 0.25, 0.5179], ["O", "4c", 0.4804, 0.25, 0.2825]], "relaxed_in": "r²SCAN", "starting_structure": "a calculated one from the Materials Project"}, "values": {"formation_energy_with_its_atom_put_in_its_element_eV": 7.02, "the_same_with_no_atom_moved_eV": 7.09, "element_as": "O₂ molecules", "change_of_net_moment_muB": 0.0}, "ground_state": {"method": "r²SCAN", "program": "dft", "energy_above_hull_meV_per_atom": 0, "magnetic_order": "none"}, "notes_on_the_results": {"notes": ["Of the sites that DFT relaxed, the cheapest is O2.", "Relaxing moves the nearest atoms: 3 Lu by 0.06 Å outwards.", "The crystal's gap in r²SCAN is 3.54 eV, and the vacancy leaves 2.0 electrons in it, about 2.6 eV above the valence band.", "A learned potential (PET-OMat) gave DFT its first guesses, and found no other low minimum by pushing the atoms around this vacancy. Also relaxed: O3, at the same energy (its largest move is Lu's 0.06 Å and its highest filled level lies about 3.0 eV above the valence band); O1, 0.04 eV higher (its largest move is Lu's 0.04 Å and its highest filled level lies about 2.9 eV above the valence band); O4, 0.11 eV higher (its largest move is Lu's 0.06 Å and its highest filled level lies about 2.9 eV above the valence band).", "The remaining notes are on the crystal's structure and ground state.", "Learned potentials relaxed some other structures of this formula and put them higher, and DFT didn't calculate them, so one may still be lower."]}, "run_times": {"this_property": ["The learned potential PET-OMat, relaxations of a supercell with a vacancy (83 atoms, 4 defect positions): 78 s on 16 vCPUs (Intel Xeon).", "r²SCAN relaxation in a fixed cell, 5 runs (4 k-points): from 29 s (84 atoms, 4 steps) to 64 s (83 atoms, 6 steps) on 16 vCPUs (AMD EPYC), summing to 4.3 min.", "r²SCAN single point, 17 runs: from 15 s (28 atoms, 81 k-points) to 2.1 min (83 atoms, 4 k-points, spin-polarised) on 16 vCPUs, summing to 19 min.", "r²SCAN single point (28 atoms, 12 k-points): 20 s on 4 vCPUs (AMD EPYC).", "Together these used 6.5 vCPU-hours.", "Its runs, timed or not, include those on the perfect crystal, but not any shared ones behind its element's energy."]}}